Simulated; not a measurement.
{"material": "amorphous Hf₂Nb₂O₉ on GaN", "family": "amorphous insulators on GaN and silicon carbide", "design": {"channel": "GaN", "host": "Hf", "guest": "Nb", "share": 0.5, "nitrogen": 0}, "what": "one periodic stack of amorphous Hf₂Nb₂O₉ and GaN(0001), with two interfaces", "formula": "Ga120Hf16Nb16H18N120O81", "method": "Quenched from the melt with the learned potential PET-MAD, and partly relaxed in r²SCAN with the channel's inner planes held. The barriers use this stack's line-up, HSE06 edges for the channel, and dielectric-dependent PBE0 edges for the vibrating glass. The channel is two mirrored halves, whose backs are capped with hydrogen and face each other across a gap.", "check_against_measurements": {"summary": "Barriers for holes were compared with 18 photoemission values from three groups, mostly of simple oxides on GaN. A change of insulator within one group's values was 0.63 eV off, against 1.03 eV for predicting no change, but among the metal oxides alone it was hardly better than predicting no change. Barriers for electrons failed the same check (1.6 eV off, no better than no change), and oxynitrides, the interface's own dipole and the other properties are unchecked.", "properties": {"barrier for holes": {"bar": "missed, with an error in a change of 0.63 eV, where 0.5 was allowed and predicting no change gives 1.03", "least_change_taken_as_resolved": "0.65 eV"}}, "failed": {"barrier for electrons": "an error in a change of 1.63 eV, against a bar of 0.50 and 1.60 for predicting no change"}}, "known_limit": "Against 12 measured cases on GaN and SiC, ten of this method's conduction edges were within about 0.8 eV, as often high as low. MgO's was about 3 eV too low, and that of an oxide of Al and Ti 1.5 eV too high. So a change in the barrier for electrons between insulators was no better than predicting none.", "caveats": ["By our own rule, a cell is partly crystallised if its cations' strongest Bragg peak is over half a perfect crystal's. Glassy ones have 0.15 to 0.4 of it, and some lie between.", "The hybrid's gaps of these glasses can miss those of real films by about 2 eV either way. Silica's is 9.9 eV against a measured 8.9 (Afanas'ev and Stesmans, 2000), and MgO's barriers on GaN are 2.3 eV for holes and 0.1 for electrons, against a measured 1.2 and 2.8 (Supardan and colleagues, 2019)."], "against_photoemission": "This very pair wasn't compared. In the check's HfO₂ on GaN, the barrier for holes is 0.31 eV above the median of 2 series of measurements (whose values span 1.3 eV). This design may miss by another amount.", "quench_ps": 13.8, "partly_crystallised": false, "strongest_bragg_peak_of_the_cations": 0.307, "barriers_ev": {"electrons": 1.027, "holes": 1.303}, "r2scan_gap_at_one_k_point_ev": 2.3, "largest_force_left_ev_angstrom": 0.058, "structure_from_learned_potential": {"lattice_angstrom": [[9.567, 5.524, 0.0], [-9.567, 5.524, 0.0], [0.0, 0.0, 46.343]], "sites_fractional": [["Ga", 0.0024, 0.505, 0.6042], ["Ga", 0.1654, 0.8375, 0.6052], ["Ga", 0.0007, 0.0079, 0.6091], ["Ga", 0.1697, 0.3398, 0.6037], ["Ga", 0.3333, 0.6698, 0.6061], ["Ga", 0.3319, 0.1727, 0.6054], ["Ga", 0.5002, 0.5058, 0.6045], ["Ga", 0.6638, 0.8403, 0.6054], ["Ga", 0.4969, 0.0041, 0.6037], ["Ga", 0.6629, 0.3385, 0.6059], ["Ga", 0.8338, 0.672, 0.6044], ["Ga", 0.8337, 0.1762, 0.6069], ["N", 0.1691, 0.6723, 0.5914], ["N", 0.3296, 0.0047, 0.5916], ["N", 0.1642, 0.1697, 0.5919], ["N", 0.3362, 0.5077, 0.5905], ["N", 0.4973, 0.8365, 0.5909], ["N", 0.498, 0.338, 0.5906], ["N", 0.6685, 0.6739, 0.5916], ["N", 0.8336, 0.008, 0.5935], ["N", 0.6658, 0.1722, 0.5923], ["N", 0.8328, 0.5034, 0.5918], ["N", 0.9992, 0.841, 0.5922], ["N", 0.0004, 0.3378, 0.5914], ["Ga", 0.1678, 0.6676, 0.5494], ["Ga", 0.3325, 0.0007, 0.5494], ["Ga", 0.166, 0.1663, 0.5498], ["Ga", 0.3341, 0.5015, 0.549], ["Ga", 0.4994, 0.8329, 0.5493], ["Ga", 0.4996, 0.3338, 0.5492], ["Ga", 0.6668, 0.6675, 0.5494], ["Ga", 0.8341, 0.0013, 0.5505], ["Ga", 0.6671, 0.1677, 0.5498], ["Ga", 0.8329, 0.5001, 0.5495], ["Ga", 1.0, 0.8351, 0.5499], ["Ga", 0.9998, 0.3335, 0.5493], ["N", 0.0, 0.5, 0.5356], ["N", 0.1667, 0.8333, 0.5356], ["N", 0.0, 0.0, 0.5356], ["N", 0.1667, 0.3333, 0.5356], ["N", 0.3333, 0.6667, 0.5356], ["N", 0.3333, 0.1667, 0.5356], ["N", 0.5, 0.5, 0.5356], ["N", 0.6667, 0.8333, 0.5356], ["N", 0.5, 0.0, 0.5356], ["N", 0.6667, 0.3333, 0.5356], ["N", 0.8333, 0.6667, 0.5356], ["N", 0.8333, 0.1667, 0.5356], ["Ga", 0.0, 0.5, 0.4933], ["Ga", 0.1667, 0.8333, 0.4933], ["Ga", 0.0, 0.0, 0.4933], ["Ga", 0.1667, 0.3333, 0.4933], ["Ga", 0.3333, 0.6667, 0.4933], ["Ga", 0.3333, 0.1667, 0.4933], ["Ga", 0.5, 0.5, 0.4933], ["Ga", 0.6667, 0.8333, 0.4933], ["Ga", 0.5, 0.0, 0.4933], ["Ga", 0.6667, 0.3333, 0.4933], ["Ga", 0.8333, 0.6667, 0.4933], ["Ga", 0.8333, 0.1667, 0.4933], ["N", 0.1667, 0.6667, 0.4795], ["N", 0.3333, 1.0, 0.4795], ["N", 0.1667, 0.1667, 0.4795], ["N", 0.3333, 0.5, 0.4795], ["N", 0.5, 0.8333, 0.4795], ["N", 0.5, 0.3333, 0.4795], ["N", 0.6667, 0.6667, 0.4795], ["N", 0.8333, 1.0, 0.4795], ["N", 0.6667, 0.1667, 0.4795], ["N", 0.8333, 0.5, 0.4795], ["N", 0.0, 0.8333, 0.4795], ["N", 1.0, 0.3333, 0.4795], ["Ga", 0.1667, 0.6667, 0.4373], ["Ga", 0.3333, 1.0, 0.4373], ["Ga", 0.1667, 0.1667, 0.4373], ["Ga", 0.3333, 0.5, 0.4373], ["Ga", 0.5, 0.8333, 0.4373], ["Ga", 0.5, 0.3333, 0.4373], ["Ga", 0.6667, 0.6667, 0.4373], ["Ga", 0.8333, 1.0, 0.4373], ["Ga", 0.6667, 0.1667, 0.4373], ["Ga", 0.8333, 0.5, 0.4373], ["Ga", 0.0, 0.8333, 0.4373], ["Ga", 1.0, 0.3333, 0.4373], ["N", 0.0, 0.5, 0.4235], ["N", 0.1667, 0.8333, 0.4235], ["N", 0.0, 0.0, 0.4235], ["N", 0.1667, 0.3333, 0.4235], ["N", 0.3333, 0.6667, 0.4235], ["N", 0.3333, 0.1667, 0.4235], ["N", 0.5, 0.5, 0.4235], ["N", 0.6667, 0.8333, 0.4235], ["N", 0.5, 0.0, 0.4235], ["N", 0.6667, 0.3333, 0.4235], ["N", 0.8333, 0.6667, 0.4235], ["N", 0.8333, 0.1667, 0.4235], ["Ga", 0.0, 0.5, 0.3813], ["Ga", 0.1667, 0.8333, 0.3813], ["Ga", 0.0, 0.0, 0.3813], ["Ga", 0.1667, 0.3333, 0.3813], ["Ga", 0.3333, 0.6667, 0.3813], ["Ga", 0.3333, 0.1667, 0.3813], ["Ga", 0.5, 0.5, 0.3813], ["Ga", 0.6667, 0.8333, 0.3813], ["Ga", 0.5, 0.0, 0.3813], ["Ga", 0.6667, 0.3333, 0.3813], ["Ga", 0.8333, 0.6667, 0.3813], ["Ga", 0.8333, 0.1667, 0.3813], ["N", 0.1667, 0.6667, 0.3674], ["N", 0.3333, 1.0, 0.3674], ["N", 0.1667, 0.1667, 0.3674], ["N", 0.3333, 0.5, 0.3674], ["N", 0.5, 0.8333, 0.3674], ["N", 0.5, 0.3333, 0.3674], ["N", 0.6667, 0.6667, 0.3674], ["N", 0.8333, 1.0, 0.3674], ["N", 0.6667, 0.1667, 0.3674], ["N", 0.8333, 0.5, 0.3674], ["N", 0.0, 0.8333, 0.3674], ["N", 1.0, 0.3333, 0.3674], ["H", 0.3333, 1.0, 0.3454], ["H", 0.1667, 0.1667, 0.3454], ["H", 0.3333, 0.5, 0.3454], ["H", 0.5, 0.8333, 0.3454], ["H", 0.6667, 0.6667, 0.3454], ["H", 0.6667, 0.1667, 0.3454], ["H", 0.8333, 0.5, 0.3454], ["H", 0.0, 0.8333, 0.3454], ["H", 1.0, 0.3333, 0.3454], ["Ga", 0.9976, 0.4991, 0.9992], ["Ga", 0.1637, 0.8332, 0.9979], ["Ga", 0.9967, 0.9988, 0.0003], ["Ga", 0.1615, 0.3263, 0.002], ["Ga", 0.3293, 0.6591, 0.0021], ["Ga", 0.3328, 0.16, 0.0006], ["Ga", 0.49, 0.4912, 0.9987], ["Ga", 0.6656, 0.8324, 0.0008], ["Ga", 0.4912, 0.9873, 0.0016], ["Ga", 0.6654, 0.3355, 0.0006], ["Ga", 0.8326, 0.6667, 0.9995], ["Ga", 0.83, 0.1642, 0.9998], ["N", 0.1646, 0.667, 0.0127], ["N", 0.3284, 0.9941, 0.0147], ["N", 0.1663, 0.1614, 0.0139], ["N", 0.3281, 0.4921, 0.0151], ["N", 0.497, 0.8253, 0.0158], ["N", 0.4964, 0.3298, 0.0141], ["N", 0.6605, 0.6598, 0.0121], ["N", 0.8318, 0.9998, 0.0144], ["N", 0.6607, 0.1624, 0.0119], ["N", 0.8322, 0.5002, 0.0144], ["N", 0.9982, 0.833, 0.0136], ["N", 0.9959, 0.3318, 0.0139], ["Ga", 0.1662, 0.6673, 0.0554], ["Ga", 0.3321, 0.9988, 0.0562], ["Ga", 0.1669, 0.1656, 0.0561], ["Ga", 0.3334, 0.499, 0.0566], ["Ga", 0.4999, 0.8323, 0.0569], ["Ga", 0.4995, 0.3332, 0.0559], ["Ga", 0.6658, 0.6652, 0.0552], ["Ga", 0.8334, 0.0001, 0.0562], ["Ga", 0.666, 0.1663, 0.0554], ["Ga", 0.8336, 0.5005, 0.056], ["Ga", 0.0003, 0.8333, 0.0556], ["Ga", 0.9994, 0.3337, 0.056], ["N", 0.0, 0.5, 0.0699], ["N", 0.1667, 0.8333, 0.0699], ["N", 0.0, 0.0, 0.0699], ["N", 0.1667, 0.3333, 0.0699], ["N", 0.3333, 0.6667, 0.0699], ["N", 0.3333, 0.1667, 0.0699], ["N", 0.5, 0.5, 0.0699], ["N", 0.6667, 0.8333, 0.0699], ["N", 0.5, 0.0, 0.0699], ["N", 0.6667, 0.3333, 0.0699], ["N", 0.8333, 0.6667, 0.0699], ["N", 0.8333, 0.1667, 0.0699], ["Ga", 0.0, 0.5, 0.1121], ["Ga", 0.1667, 0.8333, 0.1121], ["Ga", 0.0, 0.0, 0.1121], ["Ga", 0.1667, 0.3333, 0.1121], ["Ga", 0.3333, 0.6667, 0.1121], ["Ga", 0.3333, 0.1667, 0.1121], ["Ga", 0.5, 0.5, 0.1121], ["Ga", 0.6667, 0.8333, 0.1121], ["Ga", 0.5, 0.0, 0.1121], ["Ga", 0.6667, 0.3333, 0.1121], ["Ga", 0.8333, 0.6667, 0.1121], ["Ga", 0.8333, 0.1667, 0.1121], ["N", 0.1667, 0.6667, 0.1259], ["N", 0.3333, 1.0, 0.1259], ["N", 0.1667, 0.1667, 0.1259], ["N", 0.3333, 0.5, 0.1259], ["N", 0.5, 0.8333, 0.1259], ["N", 0.5, 0.3333, 0.1259], ["N", 0.6667, 0.6667, 0.1259], ["N", 0.8333, 1.0, 0.1259], ["N", 0.6667, 0.1667, 0.1259], ["N", 0.8333, 0.5, 0.1259], ["N", 0.0, 0.8333, 0.1259], ["N", 1.0, 0.3333, 0.1259], ["Ga", 0.1667, 0.6667, 0.1681], ["Ga", 0.3333, 1.0, 0.1681], ["Ga", 0.1667, 0.1667, 0.1681], ["Ga", 0.3333, 0.5, 0.1681], ["Ga", 0.5, 0.8333, 0.1681], ["Ga", 0.5, 0.3333, 0.1681], ["Ga", 0.6667, 0.6667, 0.1681], ["Ga", 0.8333, 1.0, 0.1681], ["Ga", 0.6667, 0.1667, 0.1681], ["Ga", 0.8333, 0.5, 0.1681], ["Ga", 0.0, 0.8333, 0.1681], ["Ga", 1.0, 0.3333, 0.1681], ["N", 0.0, 0.5, 0.1819], ["N", 0.1667, 0.8333, 0.1819], ["N", 0.0, 0.0, 0.1819], ["N", 0.1667, 0.3333, 0.1819], ["N", 0.3333, 0.6667, 0.1819], ["N", 0.3333, 0.1667, 0.1819], ["N", 0.5, 0.5, 0.1819], ["N", 0.6667, 0.8333, 0.1819], ["N", 0.5, 0.0, 0.1819], ["N", 0.6667, 0.3333, 0.1819], ["N", 0.8333, 0.6667, 0.1819], ["N", 0.8333, 0.1667, 0.1819], ["Ga", 0.0, 0.5, 0.2242], ["Ga", 0.1667, 0.8333, 0.2242], ["Ga", 0.0, 0.0, 0.2242], ["Ga", 0.1667, 0.3333, 0.2242], ["Ga", 0.3333, 0.6667, 0.2242], ["Ga", 0.3333, 0.1667, 0.2242], ["Ga", 0.5, 0.5, 0.2242], ["Ga", 0.6667, 0.8333, 0.2242], ["Ga", 0.5, 0.0, 0.2242], ["Ga", 0.6667, 0.3333, 0.2242], ["Ga", 0.8333, 0.6667, 0.2242], ["Ga", 0.8333, 0.1667, 0.2242], ["N", 0.1667, 0.6667, 0.238], ["N", 0.3333, 1.0, 0.238], ["N", 0.1667, 0.1667, 0.238], ["N", 0.3333, 0.5, 0.238], ["N", 0.5, 0.8333, 0.238], ["N", 0.5, 0.3333, 0.238], ["N", 0.6667, 0.6667, 0.238], ["N", 0.8333, 1.0, 0.238], ["N", 0.6667, 0.1667, 0.238], ["N", 0.8333, 0.5, 0.238], ["N", 0.0, 0.8333, 0.238], ["N", 1.0, 0.3333, 0.238], ["H", 0.3333, 1.0, 0.26], ["H", 0.1667, 0.1667, 0.26], ["H", 0.3333, 0.5, 0.26], ["H", 0.5, 0.8333, 0.26], ["H", 0.6667, 0.6667, 0.26], ["H", 0.6667, 0.1667, 0.26], ["H", 0.8333, 0.5, 0.26], ["H", 0.0, 0.8333, 0.26], ["H", 1.0, 0.3333, 0.26], ["O", 0.897, 0.677, 0.9081], ["Nb", 0.5308, 0.4348, 0.7756], ["Nb", 0.6993, 0.6587, 0.9005], ["O", 0.9918, 0.0115, 0.9598], ["O", 0.2331, 0.1318, 0.8505], ["O", 0.8907, 0.1381, 0.6994], ["Hf", 0.3533, 0.9837, 0.9336], ["O", 0.0647, 0.7271, 0.7019], ["O", 0.6323, 0.3459, 0.6446], ["O", 0.6182, 0.1402, 0.8668], ["O", 0.8517, 0.176, 0.9597], ["O", 0.3565, 0.8382, 0.6987], ["O", 0.1798, 0.9415, 0.9063], ["Hf", 0.1977, 0.7197, 0.7297], ["O", 0.5181, 0.2575, 0.6996], ["O", 0.5345, 0.0749, 0.7478], ["O", 0.3429, 0.1977, 0.6449], ["O", 0.3656, 0.1464, 0.961], ["Hf", 0.4854, 0.7823, 0.9412], ["O", 0.1592, 0.8641, 0.9578], ["O", 0.6278, 0.9874, 0.6919], ["Nb", 0.4622, 0.6697, 0.7317], ["O", 0.2616, 0.843, 0.7684], ["Hf", 0.2751, 0.4529, 0.9323], ["O", 0.3355, 0.6194, 0.9627], ["O", 0.6496, 0.5236, 0.6917], ["O", 0.056, 0.0755, 0.9076], ["O", 0.8371, 0.6751, 0.6461], ["O", 0.5334, 0.6568, 0.9145], ["Nb", 0.2341, 0.1304, 0.891], ["O", 0.1295, 0.8076, 0.6445], ["O", 0.3202, 0.3175, 0.9099], ["Hf", 0.4056, 0.6048, 0.809], ["O", 0.9754, 0.3259, 0.7996], ["O", 0.2899, 0.7904, 0.8552], ["O", 0.6424, 0.4675, 0.9104], ["O", 0.5261, 0.2957, 0.8003], ["O", 0.6385, 0.8278, 0.6449], ["O", 0.3848, 0.2605, 0.7543], ["Hf", 0.7918, 0.9313, 0.8701], ["O", 0.7598, 0.2523, 0.717], ["O", 0.3387, 0.6699, 0.6473], ["Hf", 0.1719, 0.1742, 0.7567], ["O", 0.0596, 0.5562, 0.7507], ["O", 0.4999, 0.6822, 0.6893], ["O", 0.2713, 0.5907, 0.7133], ["O", 0.859, 0.6905, 0.9599], ["O", 0.2796, 0.6049, 0.9068], ["O", 0.4085, 0.1558, 0.9038], ["Nb", 0.9821, 0.1711, 0.9356], ["O", 0.7047, 0.7138, 0.8638], ["Nb", 0.2603, 0.7996, 0.8082], ["Nb", 0.2811, 0.4934, 0.6737], ["Nb", 0.4748, 0.8549, 0.6691], ["O", 0.0098, 0.5264, 0.644], ["O", 0.8656, 0.4671, 0.6887], ["O", 0.6698, 0.3868, 0.9618], ["O", 0.5937, 0.852, 0.7412], ["O", 0.9829, 0.508, 0.9603], ["O", 0.458, 0.816, 0.8112], ["O", 0.5727, 0.5868, 0.8003], ["O", 0.8174, 0.0845, 0.7577], ["O", 0.3425, 0.6395, 0.7645], ["Hf", 0.9738, 0.0217, 0.6895], ["O", 0.7874, 0.0381, 0.8337], ["O", 0.3842, 0.5898, 0.8518], ["O", 0.8174, 0.0884, 0.9018], ["Nb", 0.8961, 0.302, 0.6821], ["Hf", 0.1368, 0.4568, 0.7724], ["Nb", 0.7027, 0.1772, 0.9024], ["Hf", 0.6766, 0.6923, 0.6693], ["Nb", 0.6733, 0.0542, 0.7299], ["O", 0.0084, 0.0273, 0.6482], ["O", 0.6792, 0.131, 0.7999], ["Hf", 0.5752, 0.0053, 0.8329], ["O", 0.6892, 0.4575, 0.7564], ["O", 0.4321, 0.8786, 0.9102], ["Hf", 0.9969, 0.8624, 0.9325], ["O", 0.5819, 0.8712, 0.8662], ["O", 0.5122, 0.5167, 0.6446], ["O", 0.227, 0.0672, 0.7874], ["O", 0.439, 0.441, 0.9592], ["O", 0.1981, 0.6089, 0.809], ["O", 0.4033, 0.0093, 0.8163], ["O", 0.0841, 0.4011, 0.6869], ["Nb", 0.3828, 0.7246, 0.8759], ["O", 0.816, 0.8527, 0.9109], ["O", 0.1113, 0.8396, 0.8201], ["Nb", 0.8572, 0.1404, 0.7962], ["Nb", 0.4844, 0.3365, 0.6668], ["O", 0.8213, 0.8331, 0.6947], ["Hf", 0.4918, 0.3182, 0.9361], ["Nb", 0.1023, 0.0051, 0.8221], ["O", 0.0781, 0.3309, 0.9143], ["Nb", 0.9903, 0.6601, 0.6648], ["O", 0.8406, 0.225, 0.6458], ["O", 0.5116, 0.5436, 0.7423], ["O", 0.3486, 0.3871, 0.6891], ["O", 0.9569, 0.9454, 0.8488], ["O", 0.4697, 0.975, 0.6428], ["O", 0.0123, 0.0805, 0.7957], ["Hf", 0.6989, 0.4044, 0.7155], ["O", 0.1049, 0.0597, 0.7226], ["O", 0.1443, 0.3034, 0.9622], ["O", 0.2946, 0.4139, 0.7919], ["O", 0.4277, 0.9087, 0.9653], ["Hf", 0.843, 0.5118, 0.9362], ["O", 0.6566, 0.8544, 0.9623], ["O", 0.5811, 0.1418, 0.9325], ["Hf", 0.4295, 0.1178, 0.779], ["O", 0.1054, 0.3022, 0.7479], ["O", 0.2019, 0.3838, 0.6418], ["O", 0.8235, 0.3633, 0.9067]]}, "structure_after_r2scan": {"lattice_angstrom": [[9.567, 5.524, 0.0], [-9.567, 5.524, 0.0], [0.0, 0.0, 46.343]], "sites_fractional": [["Ga", 0.0048, 0.5026, 0.6038], ["Ga", 0.1673, 0.835, 0.6053], ["Ga", 0.003, 0.0053, 0.608], ["Ga", 0.1717, 0.338, 0.6041], ["Ga", 0.3362, 0.6678, 0.6065], ["Ga", 0.3336, 0.1704, 0.6051], ["Ga", 0.5018, 0.5027, 0.6046], ["Ga", 0.667, 0.8374, 0.6052], ["Ga", 0.4995, 0.0012, 0.6042], ["Ga", 0.6651, 0.3361, 0.6051], ["Ga", 0.8372, 0.6691, 0.6041], ["Ga", 0.8362, 0.1739, 0.6066], ["N", 0.1721, 0.6706, 0.5915], ["N", 0.3324, 0.0024, 0.5919], ["N", 0.1668, 0.1687, 0.5917], ["N", 0.3381, 0.5058, 0.5907], ["N", 0.4999, 0.8341, 0.5911], ["N", 0.4996, 0.336, 0.5904], ["N", 0.671, 0.6709, 0.5917], ["N", 0.8356, 0.0059, 0.5931], ["N", 0.6677, 0.1694, 0.5922], ["N", 0.8356, 0.5012, 0.5915], ["N", 0.0018, 0.8385, 0.5919], ["N", 0.003, 0.3358, 0.5913], ["Ga", 0.1683, 0.6676, 0.5495], ["Ga", 0.333, 0.0004, 0.5496], ["Ga", 0.1664, 0.1665, 0.5497], ["Ga", 0.3342, 0.5013, 0.5492], ["Ga", 0.4996, 0.8326, 0.5494], ["Ga", 0.4997, 0.3336, 0.5491], ["Ga", 0.6671, 0.6672, 0.5495], ["Ga", 0.8342, 0.0012, 0.5504], ["Ga", 0.6672, 0.1671, 0.5498], ["Ga", 0.8333, 0.5, 0.5493], ["Ga", 0.0004, 0.8348, 0.5498], ["Ga", 0.0002, 0.3332, 0.5493], ["N", 0.0, 0.5, 0.5356], ["N", 0.1667, 0.8333, 0.5356], ["N", 0.0, 0.0, 0.5356], ["N", 0.1667, 0.3333, 0.5356], ["N", 0.3333, 0.6667, 0.5356], ["N", 0.3333, 0.1667, 0.5356], ["N", 0.5, 0.5, 0.5356], ["N", 0.6667, 0.8333, 0.5356], ["N", 0.5, 0.0, 0.5356], ["N", 0.6667, 0.3333, 0.5356], ["N", 0.8333, 0.6667, 0.5356], ["N", 0.8333, 0.1667, 0.5356], ["Ga", 0.0, 0.5, 0.4933], ["Ga", 0.1667, 0.8333, 0.4933], ["Ga", 0.0, 0.0, 0.4933], ["Ga", 0.1667, 0.3333, 0.4933], ["Ga", 0.3333, 0.6667, 0.4933], ["Ga", 0.3333, 0.1667, 0.4933], ["Ga", 0.5, 0.5, 0.4933], ["Ga", 0.6667, 0.8333, 0.4933], ["Ga", 0.5, 0.0, 0.4933], ["Ga", 0.6667, 0.3333, 0.4933], ["Ga", 0.8333, 0.6667, 0.4933], ["Ga", 0.8333, 0.1667, 0.4933], ["N", 0.1667, 0.6667, 0.4795], ["N", 0.3333, 1.0, 0.4795], ["N", 0.1667, 0.1667, 0.4795], ["N", 0.3333, 0.5, 0.4795], ["N", 0.5, 0.8333, 0.4795], ["N", 0.5, 0.3333, 0.4795], ["N", 0.6667, 0.6667, 0.4795], ["N", 0.8333, 1.0, 0.4795], ["N", 0.6667, 0.1667, 0.4795], ["N", 0.8333, 0.5, 0.4795], ["N", 0.0, 0.8333, 0.4795], ["N", 1.0, 0.3333, 0.4795], ["Ga", 0.1667, 0.6667, 0.4373], ["Ga", 0.3333, 1.0, 0.4373], ["Ga", 0.1667, 0.1667, 0.4373], ["Ga", 0.3333, 0.5, 0.4373], ["Ga", 0.5, 0.8333, 0.4373], ["Ga", 0.5, 0.3333, 0.4373], ["Ga", 0.6667, 0.6667, 0.4373], ["Ga", 0.8333, 1.0, 0.4373], ["Ga", 0.6667, 0.1667, 0.4373], ["Ga", 0.8333, 0.5, 0.4373], ["Ga", 0.0, 0.8333, 0.4373], ["Ga", 1.0, 0.3333, 0.4373], ["N", 0.0, 0.5, 0.4235], ["N", 0.1667, 0.8333, 0.4235], ["N", 0.0, 0.0, 0.4235], ["N", 0.1667, 0.3333, 0.4235], ["N", 0.3333, 0.6667, 0.4235], ["N", 0.3333, 0.1667, 0.4235], ["N", 0.5, 0.5, 0.4235], ["N", 0.6667, 0.8333, 0.4235], ["N", 0.5, 0.0, 0.4235], ["N", 0.6667, 0.3333, 0.4235], ["N", 0.8333, 0.6667, 0.4235], ["N", 0.8333, 0.1667, 0.4235], ["Ga", 0.0, 0.5, 0.3813], ["Ga", 0.1667, 0.8333, 0.3813], ["Ga", 0.0, 0.0, 0.3813], ["Ga", 0.1667, 0.3333, 0.3813], ["Ga", 0.3333, 0.6667, 0.3813], ["Ga", 0.3333, 0.1667, 0.3813], ["Ga", 0.5, 0.5, 0.3813], ["Ga", 0.6667, 0.8333, 0.3813], ["Ga", 0.5, 0.0, 0.3813], ["Ga", 0.6667, 0.3333, 0.3813], ["Ga", 0.8333, 0.6667, 0.3813], ["Ga", 0.8333, 0.1667, 0.3813], ["N", 0.1667, 0.6667, 0.3674], ["N", 0.3333, 1.0, 0.3674], ["N", 0.1667, 0.1667, 0.3674], ["N", 0.3333, 0.5, 0.3674], ["N", 0.5, 0.8333, 0.3674], ["N", 0.5, 0.3333, 0.3674], ["N", 0.6667, 0.6667, 0.3674], ["N", 0.8333, 1.0, 0.3674], ["N", 0.6667, 0.1667, 0.3674], ["N", 0.8333, 0.5, 0.3674], ["N", 0.0, 0.8333, 0.3674], ["N", 1.0, 0.3333, 0.3674], ["H", 0.3333, 1.0, 0.3454], ["H", 0.1667, 0.1667, 0.3454], ["H", 0.3333, 0.5, 0.3454], ["H", 0.5, 0.8333, 0.3454], ["H", 0.6667, 0.6667, 0.3454], ["H", 0.6667, 0.1667, 0.3454], ["H", 0.8333, 0.5, 0.3454], ["H", 0.0, 0.8333, 0.3454], ["H", 1.0, 0.3333, 0.3454], ["Ga", 0.999, 0.499, 0.9994], ["Ga", 0.1675, 0.8333, 0.9985], ["Ga", 0.0002, 0.0014, 0.9992], ["Ga", 0.1629, 0.3267, 0.0021], ["Ga", 0.3311, 0.6595, 0.0022], ["Ga", 0.3346, 0.1612, 0.0002], ["Ga", 0.4914, 0.4919, 0.9982], ["Ga", 0.6671, 0.8323, 0.0009], ["Ga", 0.4937, 0.9893, 0.0014], ["Ga", 0.6661, 0.3364, 0.0005], ["Ga", 0.8332, 0.6655, 0.0004], ["Ga", 0.8319, 0.1653, 0.9998], ["N", 0.1661, 0.6666, 0.013], ["N", 0.3311, 0.9958, 0.0147], ["N", 0.1679, 0.1618, 0.0138], ["N", 0.3297, 0.4924, 0.0149], ["N", 0.4985, 0.8266, 0.0156], ["N", 0.4974, 0.3308, 0.0139], ["N", 0.6618, 0.6599, 0.0124], ["N", 0.8348, 0.0006, 0.0138], ["N", 0.6629, 0.1639, 0.012], ["N", 0.8337, 0.4997, 0.0145], ["N", 0.0006, 0.8348, 0.0132], ["N", 0.9975, 0.3319, 0.014], ["Ga", 0.1663, 0.6672, 0.0556], ["Ga", 0.3325, 0.9993, 0.0562], ["Ga", 0.167, 0.1654, 0.056], ["Ga", 0.3336, 0.499, 0.0565], ["Ga", 0.4999, 0.8325, 0.0568], ["Ga", 0.4994, 0.3334, 0.0558], ["Ga", 0.6655, 0.665, 0.0553], ["Ga", 0.8341, 0.0003, 0.0559], ["Ga", 0.6662, 0.1665, 0.0554], ["Ga", 0.8337, 0.5003, 0.0561], ["Ga", 0.0006, 0.8341, 0.0555], ["Ga", 0.9996, 0.3337, 0.056], ["N", 0.0, 0.5, 0.0699], ["N", 0.1667, 0.8333, 0.0699], ["N", 0.0, 0.0, 0.0699], ["N", 0.1667, 0.3333, 0.0699], ["N", 0.3333, 0.6667, 0.0699], ["N", 0.3333, 0.1667, 0.0699], ["N", 0.5, 0.5, 0.0699], ["N", 0.6667, 0.8333, 0.0699], ["N", 0.5, 0.0, 0.0699], ["N", 0.6667, 0.3333, 0.0699], ["N", 0.8333, 0.6667, 0.0699], ["N", 0.8333, 0.1667, 0.0699], ["Ga", 0.0, 0.5, 0.1121], ["Ga", 0.1667, 0.8333, 0.1121], ["Ga", 0.0, 0.0, 0.1121], ["Ga", 0.1667, 0.3333, 0.1121], ["Ga", 0.3333, 0.6667, 0.1121], ["Ga", 0.3333, 0.1667, 0.1121], ["Ga", 0.5, 0.5, 0.1121], ["Ga", 0.6667, 0.8333, 0.1121], ["Ga", 0.5, 0.0, 0.1121], ["Ga", 0.6667, 0.3333, 0.1121], ["Ga", 0.8333, 0.6667, 0.1121], ["Ga", 0.8333, 0.1667, 0.1121], ["N", 0.1667, 0.6667, 0.1259], ["N", 0.3333, 1.0, 0.1259], ["N", 0.1667, 0.1667, 0.1259], ["N", 0.3333, 0.5, 0.1259], ["N", 0.5, 0.8333, 0.1259], ["N", 0.5, 0.3333, 0.1259], ["N", 0.6667, 0.6667, 0.1259], ["N", 0.8333, 1.0, 0.1259], ["N", 0.6667, 0.1667, 0.1259], ["N", 0.8333, 0.5, 0.1259], ["N", 0.0, 0.8333, 0.1259], ["N", 1.0, 0.3333, 0.1259], ["Ga", 0.1667, 0.6667, 0.1681], ["Ga", 0.3333, 1.0, 0.1681], ["Ga", 0.1667, 0.1667, 0.1681], ["Ga", 0.3333, 0.5, 0.1681], ["Ga", 0.5, 0.8333, 0.1681], ["Ga", 0.5, 0.3333, 0.1681], ["Ga", 0.6667, 0.6667, 0.1681], ["Ga", 0.8333, 1.0, 0.1681], ["Ga", 0.6667, 0.1667, 0.1681], ["Ga", 0.8333, 0.5, 0.1681], ["Ga", 0.0, 0.8333, 0.1681], ["Ga", 1.0, 0.3333, 0.1681], ["N", 0.0, 0.5, 0.1819], ["N", 0.1667, 0.8333, 0.1819], ["N", 0.0, 0.0, 0.1819], ["N", 0.1667, 0.3333, 0.1819], ["N", 0.3333, 0.6667, 0.1819], ["N", 0.3333, 0.1667, 0.1819], ["N", 0.5, 0.5, 0.1819], ["N", 0.6667, 0.8333, 0.1819], ["N", 0.5, 0.0, 0.1819], ["N", 0.6667, 0.3333, 0.1819], ["N", 0.8333, 0.6667, 0.1819], ["N", 0.8333, 0.1667, 0.1819], ["Ga", 0.0, 0.5, 0.2242], ["Ga", 0.1667, 0.8333, 0.2242], ["Ga", 0.0, 0.0, 0.2242], ["Ga", 0.1667, 0.3333, 0.2242], ["Ga", 0.3333, 0.6667, 0.2242], ["Ga", 0.3333, 0.1667, 0.2242], ["Ga", 0.5, 0.5, 0.2242], ["Ga", 0.6667, 0.8333, 0.2242], ["Ga", 0.5, 0.0, 0.2242], ["Ga", 0.6667, 0.3333, 0.2242], ["Ga", 0.8333, 0.6667, 0.2242], ["Ga", 0.8333, 0.1667, 0.2242], ["N", 0.1667, 0.6667, 0.238], ["N", 0.3333, 1.0, 0.238], ["N", 0.1667, 0.1667, 0.238], ["N", 0.3333, 0.5, 0.238], ["N", 0.5, 0.8333, 0.238], ["N", 0.5, 0.3333, 0.238], ["N", 0.6667, 0.6667, 0.238], ["N", 0.8333, 1.0, 0.238], ["N", 0.6667, 0.1667, 0.238], ["N", 0.8333, 0.5, 0.238], ["N", 0.0, 0.8333, 0.238], ["N", 1.0, 0.3333, 0.238], ["H", 0.3333, 1.0, 0.26], ["H", 0.1667, 0.1667, 0.26], ["H", 0.3333, 0.5, 0.26], ["H", 0.5, 0.8333, 0.26], ["H", 0.6667, 0.6667, 0.26], ["H", 0.6667, 0.1667, 0.26], ["H", 0.8333, 0.5, 0.26], ["H", 0.0, 0.8333, 0.26], ["H", 1.0, 0.3333, 0.26], ["O", 0.9088, 0.6729, 0.909], ["Nb", 0.5437, 0.4365, 0.7775], ["Nb", 0.7174, 0.6691, 0.8998], ["O", 0.0042, 0.0169, 0.9577], ["O", 0.2528, 0.1352, 0.8486], ["O", 0.9068, 0.1353, 0.6993], ["Hf", 0.3579, 0.9919, 0.933], ["O", 0.0799, 0.7115, 0.7018], ["O", 0.6367, 0.3417, 0.6437], ["O", 0.6238, 0.143, 0.8659], ["O", 0.8525, 0.1733, 0.9598], ["O", 0.3759, 0.8327, 0.7001], ["O", 0.1744, 0.9582, 0.908], ["Hf", 0.2157, 0.7094, 0.7296], ["O", 0.5247, 0.2449, 0.6986], ["O", 0.5644, 0.0748, 0.749], ["O", 0.3466, 0.1914, 0.6445], ["O", 0.3643, 0.1501, 0.9607], ["Hf", 0.4881, 0.787, 0.9413], ["O", 0.1682, 0.86, 0.9583], ["O", 0.6465, 0.9836, 0.6916], ["Nb", 0.4871, 0.6691, 0.7316], ["O", 0.2845, 0.8365, 0.7678], ["Hf", 0.2722, 0.4537, 0.9332], ["O", 0.3364, 0.6239, 0.9629], ["O", 0.6562, 0.5134, 0.691], ["O", 0.0498, 0.1047, 0.8977], ["O", 0.843, 0.6654, 0.6454], ["O", 0.5656, 0.6934, 0.9116], ["Nb", 0.2327, 0.1393, 0.8888], ["O", 0.1327, 0.8011, 0.6445], ["O", 0.3177, 0.3224, 0.9095], ["Hf", 0.4519, 0.6232, 0.81], ["O", 0.0183, 0.3295, 0.8017], ["O", 0.3374, 0.8046, 0.854], ["O", 0.6455, 0.4753, 0.9105], ["O", 0.5383, 0.2944, 0.8011], ["O", 0.6483, 0.8217, 0.6447], ["O", 0.4, 0.2514, 0.7536], ["Hf", 0.8351, 0.9523, 0.8719], ["O", 0.7735, 0.2479, 0.7157], ["O", 0.3489, 0.666, 0.6475], ["Hf", 0.1878, 0.1551, 0.7549], ["O", 0.087, 0.5469, 0.7526], ["O", 0.5136, 0.6778, 0.6889], ["O", 0.2916, 0.5829, 0.7142], ["O", 0.8608, 0.6841, 0.9609], ["O", 0.3123, 0.6206, 0.9076], ["O", 0.4056, 0.1608, 0.9032], ["Nb", 0.9827, 0.1732, 0.935], ["O", 0.7368, 0.7315, 0.8635], ["Nb", 0.2922, 0.8039, 0.8074], ["Nb", 0.2937, 0.489, 0.6737], ["Nb", 0.4925, 0.8516, 0.6695], ["O", 0.0174, 0.5201, 0.6436], ["O", 0.8701, 0.4596, 0.6879], ["O", 0.6701, 0.3882, 0.9619], ["O", 0.6255, 0.8524, 0.7401], ["O", 0.9845, 0.5039, 0.9604], ["O", 0.5034, 0.8281, 0.8097], ["O", 0.6152, 0.6004, 0.8], ["O", 0.846, 0.0932, 0.7581], ["O", 0.3736, 0.6451, 0.7646], ["Hf", 0.9825, 0.0134, 0.6882], ["O", 0.8231, 0.0485, 0.8348], ["O", 0.4261, 0.6019, 0.8526], ["O", 0.8152, 0.0902, 0.9044], ["Nb", 0.9093, 0.3011, 0.6816], ["Hf", 0.1755, 0.4591, 0.7737], ["Nb", 0.6948, 0.1707, 0.9025], ["Hf", 0.6858, 0.6825, 0.6686], ["Nb", 0.7003, 0.0529, 0.73], ["O", 0.0126, 0.0194, 0.647], ["O", 0.7179, 0.1453, 0.8012], ["Hf", 0.6065, 0.0126, 0.8326], ["O", 0.6929, 0.4418, 0.7558], ["O", 0.4522, 0.8969, 0.9098], ["Hf", 0.0008, 0.8493, 0.9354], ["O", 0.6193, 0.889, 0.8672], ["O", 0.5145, 0.5104, 0.6445], ["O", 0.2447, 0.0522, 0.7857], ["O", 0.4419, 0.4467, 0.9585], ["O", 0.2424, 0.6148, 0.81], ["O", 0.4325, 0.0097, 0.8143], ["O", 0.0969, 0.406, 0.6872], ["Nb", 0.4252, 0.7383, 0.8762], ["O", 0.8437, 0.8616, 0.9117], ["O", 0.1404, 0.8338, 0.82], ["Nb", 0.8906, 0.1469, 0.797], ["Nb", 0.4895, 0.3272, 0.6666], ["O", 0.8339, 0.8231, 0.6937], ["Hf", 0.4937, 0.3209, 0.935], ["Nb", 0.124, 0.9971, 0.8211], ["O", 0.0755, 0.3427, 0.9162], ["Nb", 0.9973, 0.6515, 0.665], ["O", 0.8501, 0.2198, 0.6457], ["O", 0.53, 0.5386, 0.7418], ["O", 0.3568, 0.3791, 0.689], ["O", 0.9839, 0.9402, 0.8483], ["O", 0.4812, 0.9687, 0.6432], ["O", 0.0338, 0.071, 0.7951], ["Hf", 0.7024, 0.3923, 0.7153], ["O", 0.119, 0.0484, 0.7199], ["O", 0.1456, 0.3009, 0.9626], ["O", 0.3504, 0.4303, 0.7917], ["O", 0.4388, 0.9199, 0.9645], ["Hf", 0.8433, 0.5042, 0.9362], ["O", 0.6579, 0.847, 0.9623], ["O", 0.5774, 0.156, 0.9328], ["Hf", 0.4528, 0.1225, 0.7777], ["O", 0.1417, 0.3004, 0.7501], ["O", 0.2078, 0.3771, 0.6422], ["O", 0.8187, 0.3559, 0.9065]]}, "definitions": "The barrier for holes is the channel's valence edge less the insulator's, and that for electrons is the insulator's conduction edge less the channel's. By our own rule, the glass's valence edge passes over one filled level for every 20 anions, which in oxides usually puts it 0.2 to 0.7 eV under the highest, and with nitrogen can put it further. Its conduction edge passes over up to as many empty levels that are spread over fewer than ten atoms.", "run_times": ["r²SCAN and HSE06 on the channel's crystal (4 atoms): 11 s on 16 vCPUs (Intel Xeon).", "melt, quench and vibrations of the glass with PET-MAD, 6 runs (104 atoms): 812 to 905 s each on 4 vCPUs (Intel Xeon).", "r²SCAN relaxation of the glass in the DFT code, 6 runs (104 atoms): 256 to 833 s each on 16 vCPUs (AMD EPYC, Intel Xeon).", "levels of the glass in the DFT code, once with HSE06 and twice with dielectric-dependent PBE0, 6 runs (104 atoms): 394 to 778 s each on 16 vCPUs (AMD EPYC, Intel Xeon).", "melt and quench of the insulator on the channel with PET-MAD, 10 runs (281 atoms): 867 to 1,239 s each on 16 vCPUs (AMD EPYC, Intel Xeon).", "r²SCAN relaxation of the stack in the DFT code, 10 runs (371 atoms): 460 to 1,117 s each on 16 vCPUs (AMD EPYC, Intel Xeon)."]}